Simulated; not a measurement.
{"formula": "Zn2MoO4(SeO3)", "space_group": "P2_1", "property": "spin–orbit splittings at the band edges", "method": {"name": "r²SCAN with spin–orbit coupling", "program": "dft", "known_error": "In our tests on 11 semiconductors with no atom heavier than tellurium, r²SCAN's split-off energies were typically 5% under the measured ones (in Carrier and Wei, arXiv:cond-mat/0403409), while its gaps are usually too narrow, and its spin splittings have had only one test against measurement (Sakano et al., arXiv:1205.3005)."}, "notes": ["The bands, and so the gap, were made self-consistent with spin–orbit coupling, with no atom moved.", "Coordinates of k are in the reciprocal axes of the conventional cell.", "The remaining notes are on the crystal's structure and ground state.", "In a wide-gap oxide of Ti, V, Nb, Ta, Mo or W, the gap in r²SCAN is typically 0 to 15% below the measured edge of absorption, by our tests."], "values": {"r²SCAN_gap_without_the_coupling_eV": 4.16, "r²SCAN_gap_with_the_coupling_eV": 4.15, "valence_top_at": "near k = (0, 0.18, 0)", "conduction_bottom_at": "near k = (0.01, 0, 0.01)", "valence_spin_splitting_meV": 3, "conduction_spin_splitting_meV": 3, "conduction_spin_splitting_coefficient_α_eV_Å": 0.09}, "structure": {"cell": {"a": 5.147, "b": 8.314, "c": 7.232, "beta": 98.66}, "sites": [["Zn", "2a", 0.0342, 0, 0.2727], ["Zn", "2a", 0.4398, 0.1767, 0.985], ["Mo", "2a", 0.4274, 0.6648, 0.4836], ["Se", "2a", 0.0389, 0.8784, 0.8854], ["O", "2a", 0.1666, 0.3426, 0.9513], ["O", "2a", 0.2042, 0.6992, 0.8797], ["O", "2a", 0.2213, 0.5136, 0.552], ["O", "2a", 0.2518, 0.8459, 0.4498], ["O", "2a", 0.2592, 0.9774, 0.0489], ["O", "2a", 0.2942, 0.1871, 0.3385], ["O", "2a", 0.4784, 0.1088, 0.7328]], "relaxed_in": "r²SCAN", "starting_structure": "a measured one from the Crystallography Open Database"}, "ground_state": {"method": "r²SCAN", "program": "dft", "energy_above_hull_meV_per_atom": 0, "magnetic_order": "none"}, "notes_on_the_results": {"notes": ["Without the coupling, neither edge is a threefold level that lies clear of the other bands, so no split-off energy is given.", "Spins at the valence edge: the band's two branches lie 3.0 meV apart. The edge lies 0.134 Å⁻¹ from Γ, where time reversal makes them meet, and 7.0 meV higher than the band there. That is more than the splitting, so the edge has been moved by something else, and no Rashba coefficient describes it. Close to Γ the band's branches part by 2αk, with α of 0.05 eV Å along [1 0 −3] and next to nothing across it, which doesn't count as the edge's.", "Spins at the conduction edge: the band's two branches lie 2.8 meV apart. The edge lies 0.017 Å⁻¹ from Γ, where time reversal makes them meet, and under 1 meV lower than the band there. Near Γ they part by 2αk, with a linear coefficient α of 0.09 eV Å roughly along [3 0 1] and next to nothing across it. The spins point towards the point or away from it, in a radial pattern, one way where k lies along [1 0 0] and the other way where it lies across that. Their component along any one axis makes up at most 68% of their squared length, with each direction of k weighted by its splitting squared."]}, "run_times": {"this_property": ["r²SCAN+SOC single point with band energies (22 atoms, 36 k-points, with a search for the band edges): 11 min on 16 vCPUs (AMD EPYC)."]}}